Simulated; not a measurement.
{"material": "amorphous Hf₅₈Al₂₁Sc₁₃Ta₈ oxide", "family": "amorphous high-κ oxides", "design": {"base": "Hf", "second": "Sc", "second_percent": 13, "third": "Ta", "third_percent": 8, "fourth": "Al", "fourth_percent": 21, "nitrogen": 0}, "nominal_atomic_percent": {"Al": 7.32, "Hf": 20.21, "O": 65.16, "Sc": 4.53, "Ta": 2.79}, "method": "One cell of this glass, which learned potentials quenched from the melt and DFT then relaxed. One cell's values scatter about the glass's. Springs kept the hot anions from pairing. So fast a quench leaves more disorder than a real glass has, and the composition may really crystallise or unmix. VASP then calculated the cells in r²SCAN+rVV10 at one k-point, without spin. A cell counts as relaxed if no force is over 0.15 eV/Å. A learned potential proposes how the ions follow a strain or a field, and directions in which it slides are pinned. That can leave one cell's modulus a fifth too high. The moduli are Voigt's averages, an upper bound. Neighbours are counted within 1.32 times the cation's usual distance to its three nearest anions, and their means are over the cations. The mean bond length averages each kind of bond's median. The formation energy is from the elements' crystals and molecules, whose runs had their own cutoff and k-meshes, with no correction. The electrons' responses are plain r²SCAN's. The spectrum is of independent electrons on a finer mesh, with the empty bands raised by HSE06's shift. Tauc's line is fitted where α is 30,000 to 200,000 per cm, and no gap is given where it ends well below the cells' lowest transitions. The index is at 633 nm, from ε∞ in a finite field, with that spectrum's dispersion.", "check_against_measurements": {"summary": "Against measurements on dense films and bulk glasses of oxides and oxynitrides, this method's mean error, and its root-mean-square error in a change, were: density 1% low and 5% (45 cases); Young's modulus 18% low and 21% (29 cases); index 1% high and 3% (34 cases); dielectric constant κ 3% low and 37% (76 cases); Tauc gap 13% low and 23% (31 cases, and 1 with no value). Over amorphous materials of all sorts, they were 1% high and 2% for 50 bond lengths, and 1% high and 13% for 53 coordination numbers. No formation energy or thermal conductivity was compared.", "properties": {"density": {"bar": "met", "least_change_taken_as_resolved": "12%"}, "Young's modulus": {"bar": "missed, with an error in a change of 21% (23% among films), against a bar of 11% and 64% for predicting no change", "least_change_taken_as_resolved": "26%"}, "refractive index": {"bar": "missed, with an error in a change of 4.1% among films, against a bar of 3.5% and 19% for predicting no change", "least_change_taken_as_resolved": "7%"}, "dielectric constant κ": {"bar": "missed, with an error in a change of 37% (45% among films), against a bar of 15% and 90% for predicting no change", "least_change_taken_as_resolved": "57%"}, "Tauc gap": {"bar": "missed, with an error in a change of 23%, against a bar of 9% and 39% for predicting no change", "least_change_taken_as_resolved": "26%"}, "mean bond length": {"bar": "missed, with an error in a change of 2.7% among films, against a bar of 2% and 22% for predicting no change", "least_change_taken_as_resolved": "4%"}, "mean coordination number": {"bar": "missed, with an error in a change of 13% (15% among films), against a bar of 10% and 69% for predicting no change", "least_change_taken_as_resolved": "17%"}}}, "atoms_in_the_cell": {"Al": 8, "Hf": 20, "O": 67, "Sc": 5, "Ta": 3}, "density_g_per_cm3": 7.453, "youngs_modulus_gpa": 157.329, "mean_coordination": 5.972, "mean_bond_length_angstrom": 2.042, "formation_energy_ev_per_atom": -3.561, "bulk_modulus_gpa": 137.461, "shear_modulus_gpa": 60.084, "failures": [], "structure_from_the_learned_potential": {"cubic_cell_side_angstrom": 10.807, "positions_angstrom": {"Al": [[6.095, 8.448, 9.008], [10.207, 5.576, 3.577], [4.06, 4.551, 5.776], [9.739, 1.065, 3.796], [9.797, 8.802, 4.571], [0.164, 3.023, 1.575], [5.502, 0.359, 9.77], [8.403, 10.39, 9.554]], "Hf": [[7.285, 9.465, 6.458], [3.134, 2.207, 7.936], [7.175, 3.268, 3.52], [2.751, 5.115, 0.149], [4.666, 7.605, 5.905], [0.499, 9.668, 10.163], [1.524, 6.79, 5.339], [3.055, 8.373, 8.812], [1.77, 0.346, 2.86], [6.425, 5.068, 0.799], [7.352, 6.778, 3.619], [9.115, 4.107, 6.064], [6.548, 2.377, 7.196], [7.407, 10.527, 2.22], [5.032, 0.394, 5.022], [3.788, 2.876, 2.776], [1.033, 2.493, 5.447], [1.749, 10.073, 6.095], [9.395, 7.378, 7.856], [10.251, 2.689, 8.919]], "O": [[9.878, 2.984, 0.179], [4.945, 5.495, 10.325], [4.64, 9.427, 9.532], [6.563, 3.152, 1.445], [0.69, 8.628, 5.099], [7.222, 3.358, 5.526], [2.68, 6.379, 9.19], [10.309, 4.498, 2.185], [5.301, 5.854, 5.097], [6.213, 5.037, 2.969], [7.764, 8.469, 2.321], [0.008, 4.625, 9.26], [1.139, 0.216, 0.624], [9.853, 2.489, 4.866], [9.129, 10.192, 3.708], [9.254, 6.84, 9.862], [7.403, 7.999, 7.856], [3.134, 5.919, 6.548], [6.815, 7.864, 10.499], [2.203, 2.306, 3.818], [1.271, 1.881, 9.147], [9.212, 8.911, 6.247], [8.516, 4.891, 4.056], [4.632, 1.456, 6.799], [1.557, 9.721, 8.371], [2.615, 3.529, 6.403], [9.668, 9.313, 8.963], [8.583, 9.912, 0.446], [0.96, 5.948, 0.546], [1.888, 3.316, 1.012], [3.363, 1.126, 1.836], [3.326, 7.294, 4.289], [3.506, 4.493, 4.073], [8.162, 1.57, 2.911], [9.375, 7.213, 3.939], [0.067, 1.525, 2.48], [3.887, 1.16, 9.563], [4.166, 4.525, 1.631], [3.103, 10.605, 4.657], [6.31, 1.964, 9.164], [5.21, 9.553, 6.233], [0.553, 0.43, 4.7], [8.49, 2.996, 7.703], [0.124, 3.444, 7.072], [6.456, 0.489, 0.515], [1.724, 9.198, 2.556], [0.921, 6.644, 3.236], [2.97, 3.945, 9.138], [3.153, 6.731, 1.563], [9.019, 1.164, 9.523], [2.026, 8.482, 10.603], [5.952, 10.405, 3.482], [5.304, 2.3, 3.947], [1.793, 1.159, 6.783], [5.099, 3.981, 7.187], [2.85, 8.435, 6.641], [5.598, 7.284, 2.583], [10.502, 8.303, 0.865], [8.171, 6.165, 1.454], [4.911, 7.382, 8.01], [0.543, 6.794, 7.212], [8.761, 5.827, 6.888], [7.002, 0.658, 6.091], [6.77, 7.986, 5.13], [6.841, 10.196, 8.745], [0.296, 5.055, 5.071], [7.747, 4.367, 10.327]], "Sc": [[1.393, 5.043, 7.893], [2.41, 1.569, 10.807], [9.741, 5.112, 0.121], [4.441, 5.414, 8.469], [7.613, 2.349, 10.68]], "Ta": [[1.377, 7.591, 1.632], [8.46, 7.93, 0.568], [4.304, 6.071, 3.081]]}}, "structure_relaxed_by_dft": {"cubic_cell_side_angstrom": 10.782, "positions_angstrom": {"Al": [[6.06, 8.436, 8.973], [10.202, 5.553, 3.586], [4.055, 4.546, 5.752], [9.723, 1.06, 3.772], [9.774, 8.767, 4.553], [0.184, 3.015, 1.57], [5.486, 0.365, 9.752], [8.357, 10.372, 9.541]], "Hf": [[7.278, 9.456, 6.417], [3.094, 2.201, 7.918], [7.182, 3.226, 3.532], [2.738, 5.107, 0.135], [4.661, 7.609, 5.895], [0.466, 9.666, 10.145], [1.543, 6.801, 5.317], [3.02, 8.358, 8.787], [1.796, 0.342, 2.87], [6.365, 5.101, 0.86], [7.346, 6.722, 3.606], [9.093, 4.089, 6.063], [6.53, 2.375, 7.193], [7.38, 10.479, 2.226], [4.996, 0.4, 5.029], [3.839, 2.86, 2.752], [1.038, 2.506, 5.406], [1.709, 10.054, 6.095], [9.361, 7.364, 7.838], [10.222, 2.677, 8.902]], "O": [[9.863, 2.983, 0.183], [4.914, 5.488, 10.305], [4.603, 9.414, 9.504], [6.483, 3.139, 1.467], [0.691, 8.618, 5.057], [7.209, 3.349, 5.528], [2.657, 6.365, 9.151], [10.302, 4.481, 2.195], [5.295, 5.872, 5.054], [6.207, 4.949, 3.028], [7.721, 8.444, 2.336], [10.78, 4.623, 9.233], [1.15, 0.21, 0.642], [9.817, 2.489, 4.84], [9.096, 10.166, 3.714], [9.223, 6.823, 9.84], [7.365, 7.991, 7.813], [3.137, 5.922, 6.504], [6.792, 7.839, 10.458], [2.256, 2.291, 3.813], [1.278, 1.872, 9.131], [9.202, 8.87, 6.23], [8.516, 4.871, 4.061], [4.618, 1.464, 6.793], [1.532, 9.716, 8.35], [2.618, 3.53, 6.378], [9.615, 9.289, 8.94], [8.557, 9.879, 0.455], [0.951, 5.938, 0.538], [1.899, 3.313, 1.0], [3.384, 1.12, 1.827], [3.354, 7.325, 4.252], [3.522, 4.478, 4.046], [8.168, 1.552, 2.847], [9.357, 7.181, 3.924], [0.098, 1.531, 2.484], [3.887, 1.171, 9.531], [4.163, 4.529, 1.619], [3.084, 10.57, 4.659], [6.301, 1.971, 9.166], [5.201, 9.543, 6.244], [0.545, 0.444, 4.687], [8.469, 2.989, 7.71], [0.125, 3.413, 7.06], [6.434, 0.477, 0.522], [1.737, 9.173, 2.553], [0.936, 6.615, 3.244], [2.959, 3.944, 9.1], [3.137, 6.721, 1.558], [9.017, 1.151, 9.53], [1.988, 8.461, 10.571], [5.932, 10.367, 3.501], [5.31, 2.274, 3.973], [1.779, 1.167, 6.752], [5.108, 3.993, 7.15], [2.832, 8.42, 6.613], [5.666, 7.063, 2.32], [10.462, 8.292, 0.885], [8.178, 6.149, 1.487], [4.882, 7.37, 7.993], [0.534, 6.808, 7.191], [8.717, 5.814, 6.872], [6.988, 0.669, 6.078], [6.735, 7.987, 5.066], [6.806, 10.183, 8.72], [0.318, 5.028, 5.087], [7.709, 4.383, 10.365]], "Sc": [[1.363, 5.041, 7.858], [2.419, 1.554, 0.008], [9.712, 5.1, 0.141], [4.436, 5.401, 8.451], [7.582, 2.369, 10.699]], "Ta": [[1.37, 7.576, 1.625], [8.432, 7.904, 0.57], [4.292, 6.052, 3.068]]}}, "run_times": ["melt and quench on the learned potential PET-MAD-S 1.6 (with VASP's single points, to correct its pressure), 6 runs (98 to 103 atoms): 3,973 to 4,304 s each on 4 vCPUs (Intel Xeon).", "r²SCAN+rVV10 relaxation in VASP, 6 runs (98 to 103 atoms): 418 to 1,370 s each on 16 vCPUs (AMD EPYC).", "r²SCAN response to a field in VASP, 4 runs (98 to 103 atoms): 975 to 2,135 s each on 16 vCPUs (AMD EPYC, Intel Xeon).", "r²SCAN+rVV10 force constants in VASP, 4 runs (98 to 103 atoms): 607 to 1,016 s each on 16 vCPUs (AMD EPYC, Intel Xeon).", "r²SCAN+rVV10 elastic constants in VASP, 6 runs (98 to 103 atoms): 890 to 2,615 s each on 16 vCPUs (AMD EPYC, Intel Xeon).", "HSE06 levels in VASP, 4 runs (98 to 103 atoms): 173 to 333 s each on 16 vCPUs (Intel Xeon).", "r²SCAN optical spectrum in VASP, 4 runs (98 to 103 atoms): 607 to 878 s each on 16 vCPUs (AMD EPYC, Intel Xeon)."]}